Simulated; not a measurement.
{"formula": "Ti3SeBr4Cl3", "space_group": "P3", "property": "effective masses", "method": {"name": "r²SCAN+U+rVV10 without spin–orbit coupling or phonons, as the bare bands' conductivity masses, averaged over each edge's carriers at 300 K", "program": "The DFT code and BoltzTraP2 26.3.1"}, "notes": ["A carrier's mass is the harmonic mean over directions.", "The distance to the next band is the least at one k-point, among the states within 0.1 eV of the edge.", "A density-of-states mass is that of one band with both spins which would hold as many carriers.", "The moments are held in their order, which a real crystal may have lost at 300 K. Another order, even of nearly the same energy, can halve or double a heavy mass.", "These masses can depend strongly on the U, and with the same U two codes differed by a quarter in one of our tests. Real carriers in such a crystal may hop as small polarons, which are left out.", "The remaining notes are on the crystal's structure and ground state.", "In our tests on five chlorides and bromides, the gap in r²SCAN with a U was up to 1.5 eV too narrow.", "r²SCAN+U+rVV10 can choose the wrong magnetic order, or give one to a crystal that really has none.", "A U can give moments to a compound with one d electron that really has none, as it does the metal SrVO₃, and VO₂, whose ions really pair.", "With a U, an order of the d orbitals can distort a crystal far more than it really does."], "caution": "Some of these results are doubtful; see the notes after them.", "structure": {"cell": {"a": 7.323, "c": 6.097}, "sites": [["Ti", "3d", 0.1589, 0.3234, 0], ["Se", "1a", 0, 0, 0.7526], ["Br", "1b", "1/3", "2/3", 0.2661], ["Br", "3d", 0.3312, 0.1736, 0.2516], ["Cl", "3d", 0.0188, 0.5064, 0.7896]], "relaxed_in": "r²SCAN+U+rVV10 (U = 1.4 eV on Ti)", "starting_structure": "a calculated one, made by putting other elements into a structure from the Materials Project or the Crystallography Open Database and relaxing it with the learned potential PET-OMat"}, "values": {"electron_mass_mₑ": 12, "electron_masses_by_direction_mₑ": {"in the ab plane": 8.7, "along c": 49}, "electron_density_of_states_mass_mₑ": 7.4, "effective_density_of_conduction_states_at_300_K_per_cm3": 5e+20, "conduction_bottom_at": "A", "distance_to_the_next_conduction_band_of_its_spin_eV": 0.0, "distance_to_the_conduction_bottom_of_the_other_spin_eV": 0.46, "hole_mass_mₑ": 7.1, "hole_masses_by_direction_mₑ": {"in the ab plane": 6.5, "along c": 8.7}, "hole_density_of_states_mass_mₑ": 6.4, "effective_density_of_valence_states_at_300_K_per_cm3": 4e+20, "valence_top_at": "M", "distance_to_the_next_valence_band_of_its_spin_eV": 0.01, "distance_to_the_valence_top_of_the_other_spin_eV": 1.08}, "ground_state": {"method": "r²SCAN+U+rVV10", "program": "dft", "energy_above_hull_meV_per_atom": 14, "magnetic_order": "ferromagnetic", "kind_of_order_is_decided_in_this_method": false}, "notes_on_the_results": {"notes": ["The remaining notes are on the crystal's structure and ground state.", "The crystal's relaxation began in space group P3m1 with 11 atoms in the primitive cell, and didn't keep that symmetry.", "The magnetic order is undecided, since an order that lay near or below parallel spins in rougher runs has no final run on this structure."], "on_the_method": {"known_error": "We have no test on magnets or on bands as narrow as its electrons' and holes', whose masses depend strongly on the functional and the U, and whose real carriers often hop as small polarons."}}, "run_times": {"this_property": ["r²SCAN+U+rVV10 single point with band energies, 5 runs (11 atoms, 150 k-points, spin-polarised): from 16 s (bands at 29 k-points) to 2.2 min (bands at 320 k-points) on 16 vCPUs, summing to 6.2 min.", "BoltzTraP2, band interpolation and Boltzmann transport (11 atoms, 11 bands, 401 irreducible k-points): 9 s on 4 vCPUs (AMD EPYC).", "Together these used 99 vCPU-minutes."]}}